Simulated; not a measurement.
{"formula": "BaC2O4", "space_group": "P-1", "property": "Bader charges", "method": {"name": "r²SCAN, with Bader's analysis of the density", "program": "our DFT code", "known_error": "In our tests on over 100 crystals, our DFT code's and VASP's mean charges of an element differed by 0.01 e in the median, and by about 0.3 e at most, in perchlorates, where our DFT code's match a calculation with all the electrons."}, "notes": ["A Bader charge is not an oxidation state: in a salt it's usually smaller, and in an alloy it also counts how the atoms share the space.", "Our own script averages the atoms' charges, and gives any maximum of the density on a bond between two like atoms of a non-metal or metalloid to those atoms.", "The remaining notes are on the crystal's structure and ground state.", "The gap in r²SCAN is typically 20 to 30% too narrow, by our tests."], "structure": {"cell": {"a": 4.551, "b": 5.12, "c": 8.813, "alpha": 79.38, "beta": 87.11, "gamma": 84.91}, "sites": [["Ba", "2i", 0.1458, 0.5073, 0.2532], ["C", "2i", 0.3659, 0.9994, 0.5601], ["C", "2i", 0.3703, 0.1009, 0.0174], ["O", "2i", 0.2025, 0.2124, 0.552], ["O", "2i", 0.2084, 0.0333, 0.1349], ["O", "2i", 0.3376, 0.7867, 0.6538], ["O", "2i", 0.3426, 0.3215, 0.9267]], "relaxed_in": "r²SCAN", "starting_structure": "a calculated one from the Materials Project"}, "values": {"mean_charges_e": {"Ba": 1.71, "C": 1.74, "O": -1.3}, "mean_basin_volumes_Å3": {"Ba": 24.7, "C": 5.3, "O": 16.3}}, "ground_state": {"method": "r²SCAN", "program": "our DFT code", "energy_above_hull_meV_per_atom": 77, "magnetic_order": "none"}, "notes_on_the_results": {"notes": ["The remaining notes are on the crystal's structure and ground state.", "The crystal's relaxation began in space group P-1 with 28 atoms in the primitive cell, and ended within 0.03 Å of a smaller cell in that group."]}, "run_times": {"this_property": ["Our DFT code, r²SCAN single point with Bader charges (14 atoms, 192 k-points): 12 s on 16 vCPUs (Intel Xeon)."]}}